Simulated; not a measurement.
{"formula": "GaAl2N3", "space_group": "Cm", "property": "point defect", "of": {"defect": "Si on Al's site", "site": ["Al", "2a", 0.6655, 0, 0.3325]}, "method": {"name": "DD-RSH-CAM supercell at one k-point, with the atoms held where r²SCAN left them after a search in PBEsol, and corrected for its size", "program": "VASP 6.6.1, with our DFT code for the band gap and the permittivities, and pydefect 0.10.1 for the correction", "known_error": "Seventeen donors' levels were 0.19 eV from measured ones on average, but the six deeper than 0.1 eV were 0.4 off and the worst 1.7."}, "notes": ["Only the nearest neighbours are listed, so longer bonds may be left out.", "A shallow level's depth isn't the hybrid's own, since the model takes its mass and permittivity from the study in r²SCAN.", "The remaining notes are on the crystal's structure and ground state.", "The gap in r²SCAN is typically 20 to 30% too narrow, by our tests."], "structure": {"cell": {"a": 11.475, "b": 3.131, "c": 7.414, "beta": 104.81}, "sites": [["Ga", "2a", 0, 0, 0], ["Ga", "2a", 0.3325, 0, 0.6641], ["Al", "2a", 0.0556, 0, 0.6086], ["Al", "2a", 0.3866, 0, 0.2773], ["Al", "2a", 0.6655, 0, 0.3325], ["Al", "2a", 0.7208, 0, 0.945], ["N", "2a", 0.1281, 0, 0.8691], ["N", "2a", 0.1785, 0, 0.4785], ["N", "2a", 0.4621, 0, 0.5367], ["N", "2a", 0.5144, 0, 0.1574], ["N", "2a", 0.7913, 0, 0.2067], ["N", "2a", 0.8451, 0, 0.8202]], "relaxed_in": "r²SCAN", "starting_structure": "a calculated one from the Materials Project"}, "values": {"host_band_gap_eV": 5.42, "stable_charges": [1, 0], "transition_levels": [{"charges": "+1/0", "above_valence_band_eV": 5.37, "below_conduction_band_eV": 0.05, "kind": "shallow donor"}]}, "ground_state": {"method": "r²SCAN", "program": "our DFT code", "energy_above_hull_meV_per_atom": 6, "magnetic_order": "none"}, "notes_on_the_results": {"notes": ["Charges from +1 to −1 were calculated, in a supercell of 96 atoms whose images lie 9.7 Å apart. There, at one mean-value k-point, away from Γ, VASP relaxed eleven defect structures with PBEsol, and then, with r²SCAN, the best at each charge that the defect held. A relaxation stops, often at its first step in the second functional, once it is predicted to gain under 4 meV more in the first or 8 meV in the second, and that gain is counted. One that runs out of steps may have up to 50 meV left. The size correction (after Kumagai and Oba) uses a static permittivity of 8.3 to 9.5 by axis. Of three sites it is on the one that is lowest at a charge of +1, by 0.07 and 0.15 eV in PBEsol. Its other charges were started only there, and on another site its levels may differ. Of the four sites that Al has, only three were calculated.", "VASP then ran DD-RSH-CAM on three of the defect's structures and on the perfect cell, with the atoms held. Those are the states that were stable in r²SCAN or might become so, and the hybrid hasn't tested any other charge. The valence-band top is the perfect cell's highest level, moved by r²SCAN's step from its k-point to the true top, and the gap of 5.4 eV is DD-RSH-CAM's by our DFT code. DD-RSH-CAM's share of exact exchange falls from 100% at short range to 22% at long range, which is the inverse of the crystal's electronic permittivity, and is half way between at 0.3 Å.", "As the Fermi level rises through the gap, the defect's charge goes from +1 to 0. (+1/0) is shallow: no deeper state of its electron was found, and a hydrogen-like model with a calculated band mass of 0.28 free-electron masses binds it by roughly 0.05 eV. No negative state was found to be stable in the gap.", "Counting from the valence-band top, the study from r²SCAN's energies, in HSE06's gap of 4.7 eV, has (+1/0) shallow, about 0.05 eV from the conduction-band bottom by a hydrogen-like model.", "At a charge of +1, it has 4 N at 1.78 Å, where Al had 4 N at 1.88 to 1.91 Å.", "In DD-RSH-CAM some of the charge is in a band at a charge of 0, so that state is left out.", "These further numbers aren't settled. A state at a charge of 0 isn't counted, since some of the charge is in a band. If it is counted, then by DD-RSH-CAM's own states, at +1, 0 and −1, (+1/0) lies 0.33 eV inside the conduction band. The energy of so spread an electron depends on the cell. At its one k-point, the perfect crystal's lowest empty level lies 0.98 eV above the conduction-band bottom, and the electron gains up to 0.39 eV by exchange with itself."]}, "run_times": {"this_property": ["Our DFT code, r²SCAN DFPT permittivity and Born charges with their ground state (12 atoms, 81 k-points, further k-points of its own for the field's response): 15 s on 4 vCPUs (AMD EPYC).", "Our DFT code, RPA@r²SCAN dielectric matrix at one q-point with its ground state (12 atoms, 9 k-points, 1,156 empty bands, 150 eV screening cutoff): 21 s on 16 vCPUs (AMD EPYC).", "Our DFT code, DD-RSH-CAM single point (12 atoms, 48 k-points): 32 s on 16 vCPUs (AMD EPYC).", "Our DFT code, r²SCAN single point (12 atoms, 81 k-points): 15 s on 4 vCPUs (AMD EPYC 7R13).", "Our DFT code, HSE06 single point (12 atoms, 48 k-points): 28 s on 16 vCPUs (AMD EPYC).", "Our DFT code, r²SCAN single point with band energies (12 atoms, 162 k-points, bands at 4 k-points): 13 s on 4 vCPUs (AMD EPYC).", "Our DFT code, r²SCAN DFPT Γ-point phonons, permittivity and Born charges with their ground state (12 atoms, 81 k-points, further k-points of its own for the field's response): 54 s on 4 vCPUs (Intel Xeon 6975P-C).", "pydefect, finite-size charge corrections, 15 runs: 2 to 4 s each on 4 vCPUs (AMD EPYC), summing to 39 s.", "Its runs, timed or not, include those on the perfect crystal, and the semilocal search for the defect's structures."]}}